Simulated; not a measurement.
{"formula": "Mg2P2O7", "space_group": "C2/m", "property": "Bader charges", "method": {"name": "r²SCAN, with Bader's analysis of the density", "program": "our DFT code", "known_error": "In our tests on over 100 crystals, our DFT code's and VASP's mean charges of an element differed by 0.01 e in the median, and by about 0.3 e at most, in perchlorates, where our DFT code's match a calculation with all the electrons."}, "notes": ["A Bader charge is not an oxidation state: in a salt it's usually smaller, and in an alloy it also counts how the atoms share the space.", "Our own script averages the atoms' charges, and gives any maximum of the density on a bond between two like atoms of a non-metal or metalloid to those atoms.", "The remaining notes are on the crystal's structure and ground state.", "The gap in r²SCAN is typically 20 to 30% too narrow, by our tests."], "structure": {"cell": {"a": 6.462, "b": 8.288, "c": 4.507, "beta": 103.67}, "sites": [["Mg", "4g", 0, 0.3121, 0], ["P", "4i", 0.2198, 0, 0.4065], ["O", "2c", 0, 0, 0.5], ["O", "4i", 0.3812, 0, 0.7131], ["O", "8j", 0.2264, 0.1524, 0.2203]], "relaxed_in": "r²SCAN", "starting_structure": "a calculated one from the Materials Project"}, "values": {"mean_charges_e": {"Mg": 1.79, "P": 3.92, "O": -1.63}, "mean_basin_volumes_Å3": {"Mg": 4.9, "P": 2.6, "O": 14.6}}, "ground_state": {"method": "r²SCAN", "program": "our DFT code", "energy_above_hull_meV_per_atom": 0, "magnetic_order": "none"}, "run_times": {"this_property": ["Our DFT code, r²SCAN single point with Bader charges (11 atoms, 324 k-points): 18 s on 4 vCPUs (AMD EPYC)."]}}